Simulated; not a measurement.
{"material": "amorphous Ge₂₁P₆Se₆₅S₈", "family": "infrared chalcogenide glasses", "design": {"base": "Se", "second": "P", "second_percent": 6, "third": "Ge", "third_percent": 21, "fourth": "S", "fourth_percent": 8}, "nominal_atomic_percent": {"Ge": 21.0, "P": 6.0, "S": 8.0, "Se": 65.0}, "method": "One cell of this glass, which learned potentials quenched from the melt and DFT then relaxed. One cell's values scatter about the glass's. The melts were cooled under a load, which was chosen to bring six trial glasses near their measured densities. So fast a quench leaves more disorder than a real glass has, and the composition may really crystallise or unmix. VASP then calculated the cells in r²SCAN+rVV10 at one k-point, without spin. A cell counts as relaxed if no force is over 0.15 eV/Å. A learned potential proposes how the ions follow a strain or a field, and directions in which it slides are pinned. That can leave one cell's modulus a fifth too high. The moduli are Voigt's averages, an upper bound. Neighbours are counted within 0.4 Å of the sum of their covalent radii but not across four-membered rings, and their means are over the atoms. The mean bond length averages each kind of bond's median. The formation energy is from the elements' crystals and molecules, whose runs had their own cutoff and k-meshes, with no correction. The electrons' responses are plain r²SCAN's. The spectrum is of independent electrons on a finer mesh, with the empty bands raised by HSE06's shift. Tauc's line is fitted where α is 100,000 to 400,000 per cm. The index is at 1550 nm, from that spectrum alone. The index leaves out the defects' absorption, below the Tauc gap or under 0.25 eV in r²SCAN. A nearly gapless cell's index can be a fifth from the others'.", "check_against_measurements": {"summary": "Against measurements on chalcogenide films and glasses, this method's mean error, and its root-mean-square error in a change, were: density 3% low and 4% (32 cases, and 1 with no value); Young's modulus 14% low and 20% (32 cases); index 7% high and 11% (18 cases); dielectric constant κ 4% high and 24% (8 cases, and 2 with no value); Tauc gap 22% low and 29% (27 cases). Over amorphous materials of all sorts, they were 1% high and 2% for 50 bond lengths, and 1% high and 13% for 53 coordination numbers. Between like materials the Tauc gap did no better than predicting no change. There were too few cases to judge dielectric constant κ. No formation energy or thermal conductivity was compared.", "properties": {"density": {"bar": "met", "least_change_taken_as_resolved": "10%"}, "Young's modulus": {"bar": "missed, with an error in a change of 20%, against a bar of 13% and 44% for predicting no change", "least_change_taken_as_resolved": "22%"}, "refractive index": {"bar": "missed, with an error in a change of 11%, against a bar of 3.5% and 22% for predicting no change", "least_change_taken_as_resolved": "13%"}, "mean bond length": {"bar": "missed, with an error in a change of 2.7% among films, against a bar of 2% and 22% for predicting no change", "least_change_taken_as_resolved": "4%"}, "mean coordination number": {"bar": "missed, with an error in a change of 13% (15% among films), against a bar of 10% and 69% for predicting no change", "least_change_taken_as_resolved": "17%"}}, "failed": {"Tauc gap, between like materials": "an error in a change of 29%, against a bar of 9% and 24% for predicting no change"}}, "atoms_in_the_cell": {"Ge": 21, "P": 6, "S": 8, "Se": 65}, "density_g_per_cm3": 3.969, "youngs_modulus_gpa": 15.782, "mean_coordination": 2.5, "mean_bond_length_angstrom": 2.346, "formation_energy_ev_per_atom": -0.131, "bulk_modulus_gpa": 12.783, "shear_modulus_gpa": 6.097, "failures": [], "structure_from_the_learned_potential": {"cubic_cell_side_angstrom": 14.404, "positions_angstrom": {"Ge": [[0.375, 10.047, 11.396], [4.094, 12.64, 3.57], [4.98, 4.186, 4.842], [7.498, 13.49, 3.377], [11.392, 9.35, 4.217], [1.865, 3.339, 10.935], [12.568, 7.286, 1.661], [1.386, 3.987, 3.59], [13.644, 3.511, 12.229], [3.496, 10.011, 13.811], [12.623, 0.783, 7.854], [0.037, 9.293, 7.746], [0.072, 7.63, 4.647], [8.182, 8.934, 9.602], [6.984, 2.759, 7.325], [5.569, 7.967, 0.552], [10.792, 3.173, 9.647], [13.558, 3.856, 1.598], [8.51, 8.134, 6.205], [12.879, 12.092, 6.103], [7.31, 6.289, 3.124]], "P": [[11.513, 8.504, 12.849], [13.844, 12.617, 13.93], [8.885, 13.265, 0.255], [5.473, 11.84, 6.132], [7.073, 0.856, 12.4], [7.883, 14.069, 9.513]], "S": [[12.334, 7.665, 5.366], [0.337, 1.749, 11.365], [3.356, 12.248, 13.665], [5.163, 6.156, 3.79], [7.314, 8.193, 1.948], [13.802, 11.001, 0.558], [9.529, 7.822, 8.181], [10.452, 12.57, 13.486]], "Se": [[0.291, 14.087, 8.328], [0.662, 13.001, 6.277], [3.619, 8.914, 1.529], [12.763, 8.841, 10.942], [5.47, 14.116, 2.31], [1.711, 6.493, 9.061], [5.08, 10.598, 4.221], [12.666, 11.309, 3.888], [14.002, 2.367, 3.404], [8.073, 7.776, 11.702], [0.247, 8.172, 2.381], [9.115, 12.326, 8.607], [5.334, 5.728, 14.166], [3.351, 2.699, 3.955], [4.663, 2.655, 7.899], [9.246, 0.629, 3.428], [7.119, 13.108, 13.309], [14.324, 12.421, 11.732], [9.155, 1.569, 12.679], [7.638, 5.364, 14.123], [10.825, 3.782, 7.335], [12.976, 6.994, 13.76], [9.372, 10.112, 5.197], [9.142, 10.923, 10.484], [0.895, 13.972, 2.471], [8.518, 0.977, 7.749], [7.482, 12.821, 5.635], [10.784, 8.77, 1.996], [0.778, 0.006, 0.183], [1.676, 8.779, 12.921], [4.527, 4.845, 7.058], [12.352, 3.018, 14.141], [2.077, 11.924, 2.583], [8.02, 4.417, 1.829], [13.919, 7.018, 8.274], [3.976, 13.545, 5.76], [6.95, 2.87, 4.925], [1.138, 5.585, 5.338], [5.713, 9.473, 13.096], [11.443, 0.911, 9.934], [6.169, 8.118, 6.612], [8.568, 3.678, 10.384], [11.413, 13.944, 6.223], [9.208, 1.018, 0.972], [5.985, 2.1, 14.003], [8.584, 11.833, 1.921], [3.856, 1.503, 13.296], [6.091, 9.442, 8.562], [13.037, 2.974, 7.082], [12.086, 14.027, 14.019], [3.189, 12.304, 11.467], [1.099, 4.974, 12.472], [1.617, 4.19, 8.718], [5.677, 13.699, 8.93], [5.35, 11.953, 10.505], [8.935, 6.222, 4.864], [12.418, 10.554, 7.843], [1.296, 9.357, 5.748], [12.047, 5.262, 2.744], [1.337, 4.705, 1.321], [1.599, 10.126, 9.332], [10.227, 6.873, 11.786], [7.96, 4.708, 8.324], [12.389, 4.673, 10.614], [4.009, 2.393, 11.086]]}}, "structure_relaxed_by_dft": {"cubic_cell_side_angstrom": 14.376, "positions_angstrom": {"Ge": [[0.346, 10.025, 11.358], [4.078, 12.602, 3.498], [4.974, 4.203, 4.833], [7.451, 13.42, 3.38], [11.412, 9.344, 4.201], [1.854, 3.297, 10.944], [12.566, 7.269, 1.681], [1.377, 3.979, 3.591], [13.59, 3.473, 12.219], [3.492, 10.016, 13.783], [12.622, 0.78, 7.893], [0.03, 9.282, 7.735], [0.094, 7.612, 4.662], [8.228, 8.902, 9.589], [6.958, 2.776, 7.304], [5.585, 7.944, 0.513], [10.771, 3.179, 9.607], [13.503, 3.83, 1.608], [8.556, 8.128, 6.202], [12.861, 12.078, 6.119], [7.306, 6.281, 3.13]], "P": [[11.519, 8.431, 12.84], [13.749, 12.589, 13.886], [8.822, 13.275, 0.249], [5.402, 11.745, 6.086], [7.091, 0.95, 12.359], [7.89, 14.074, 9.474]], "S": [[12.33, 7.648, 5.372], [0.307, 1.703, 11.366], [3.365, 12.261, 13.674], [5.157, 6.194, 3.792], [7.347, 8.155, 1.903], [13.73, 10.991, 0.563], [9.591, 7.801, 8.182], [10.338, 12.645, 13.343]], "Se": [[0.338, 14.074, 8.341], [0.684, 12.95, 6.299], [3.628, 8.862, 1.499], [12.767, 8.703, 10.918], [5.456, 14.11, 2.268], [1.638, 6.497, 9.115], [5.035, 10.54, 4.154], [12.688, 11.306, 3.888], [13.955, 2.353, 3.425], [8.105, 7.784, 11.714], [0.274, 8.147, 2.395], [9.162, 12.331, 8.605], [5.351, 5.713, 14.076], [3.346, 2.7, 3.955], [4.651, 2.679, 7.896], [9.263, 0.511, 3.485], [7.067, 13.165, 13.256], [14.184, 12.371, 11.676], [9.145, 1.683, 12.734], [7.648, 5.29, 14.145], [10.833, 3.792, 7.291], [13.016, 6.981, 13.756], [9.406, 10.111, 5.199], [9.101, 10.923, 10.487], [0.882, 13.946, 2.405], [8.47, 0.973, 7.664], [7.429, 12.703, 5.621], [10.811, 8.795, 1.964], [0.75, 0.001, 0.1], [1.63, 8.817, 12.94], [4.524, 4.866, 7.053], [12.238, 3.087, 14.12], [2.051, 11.893, 2.526], [7.89, 4.321, 1.898], [13.836, 7.016, 8.217], [3.955, 13.488, 5.708], [6.927, 2.852, 4.88], [1.184, 5.585, 5.342], [5.7, 9.468, 13.034], [11.385, 0.905, 9.946], [6.223, 8.119, 6.599], [8.541, 3.693, 10.329], [11.407, 13.943, 6.24], [9.17, 1.031, 1.046], [5.928, 2.129, 13.968], [8.504, 11.782, 1.852], [3.853, 1.351, 13.246], [6.187, 9.483, 8.527], [13.05, 2.973, 7.114], [12.013, 14.015, 13.945], [3.165, 12.32, 11.48], [1.077, 4.933, 12.478], [1.649, 4.199, 8.739], [5.687, 13.666, 8.881], [5.309, 11.952, 10.47], [8.968, 6.222, 4.842], [12.378, 10.53, 7.854], [1.313, 9.359, 5.747], [12.032, 5.259, 2.792], [1.319, 4.666, 1.304], [1.612, 10.077, 9.324], [10.238, 6.802, 11.8], [7.918, 4.741, 8.296], [12.391, 4.648, 10.564], [3.975, 2.288, 11.057]]}}, "run_times": ["melt and quench on a learned NEP in LAMMPS, and an anneal on PET-MAD-S 1.6, 6 runs (100 atoms): 684 to 1,168 s each on 4 vCPUs (AMD EPYC, Intel Xeon).", "r²SCAN+rVV10 relaxation in VASP, 6 runs (100 atoms): 493 to 1,595 s each on 16 vCPUs (AMD EPYC).", "r²SCAN response to a field in VASP, 4 runs (100 atoms): 2,105 to 3,087 s each on 16 vCPUs (AMD EPYC).", "r²SCAN+rVV10 force constants in VASP, 4 runs (100 atoms): 532 to 902 s each on 16 vCPUs (AMD EPYC, Intel Xeon).", "r²SCAN+rVV10 elastic constants in VASP, 6 runs (100 atoms): 1,156 to 1,594 s each on 16 vCPUs (AMD EPYC, Intel Xeon).", "HSE06 levels in VASP, 4 runs (100 atoms): 167 to 340 s each on 16 vCPUs (AMD EPYC, Intel Xeon).", "r²SCAN optical spectrum in VASP, 4 runs (100 atoms): 565 to 1,070 s each on 16 vCPUs (AMD EPYC, Intel Xeon)."]}